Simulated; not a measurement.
{"formula": "Zr5Pb3", "space_group": "P6_3/mcm", "property": "relaxed structure and ground state", "method": {"name": "r²SCAN", "program": "dft", "spin_orbit_shift_from": {"band gap": "r²SCAN+SOC", "formation energy": "r²SCAN+SOC"}, "in_general": "The crystal is relaxed with density functional theory in a plane-wave PAW code, using r²SCAN, a meta-GGA functional, with spin. DFT starts from a learned potential's guess (PET-MAD or PET-OMat) where that lies near the starting structure, and from the starting structure too where the guess goes far. A few collinear magnetic orders are tried wherever a moment survives, and the relaxation keeps the starting symmetry unless such an order lowers it. All this is at 0 K, for perfectly ordered crystals, without zero-point energy, spin–orbit coupling, a Hubbard U or long-range dispersion forces."}, "values": {"volume_Å3_per_atom": 23.61, "density_g_per_cm3": 9.47, "formation_energy_eV_per_atom": -0.376, "cohesive_energy_eV_per_atom": 4.99, "band_gap_eV": 0.0, "formation_energy_with_spin_orbit_eV_per_atom": -0.39, "band_gap_with_spin_orbit_eV": 0.0, "magnetic_order": "none"}, "structure": {"cell": {"a": 8.626, "c": 5.863}, "sites": [["Zr", "4d", "1/3", "2/3", 0], ["Zr", "6g", 0.2478, 0, 0.25], ["Pb", "6g", 0.6099, 0, 0.25]], "relaxed_in": "r²SCAN", "starting_structure": "a measured one from the Crystallography Open Database", "before_relaxation": {"space_group": "P6_3/mcm", "cell": {"a": 8.529, "c": 5.852}, "sites": [["Zr", "4d", "1/3", "2/3", 0], ["Zr", "6g", 0.25, 0, 0.25], ["Pb", "6g", 0.61, 0, 0.25]]}}, "measured": ["Measured at an unlisted temperature: a = 8.529 Å and c = 5.852 Å (Monatshefte für Chemie 84, 169, 1953; COD 1522609). The relaxed volume is 2.5% larger. In the measured cell, the relaxed fractional coordinates put every atom within 0.02 Å of its measured place."], "notes_on_the_results": {"notes": ["Relaxed Zr₅Pb₃: space group P6_3/mcm, 16 atoms in the primitive cell, 23.61 Å³ per atom, 9.47 g/cm³", "Neighbours: Zr1 has 8 Zr (2 at 2.93 and 6 at 3.62 Å) and 6 Pb at 3.04 Å. Zr2 has 5 Pb (2 at 2.95, 1 at 3.12 and 2 at 3.18 Å) and 10 Zr (4 at 3.62, 4 at 3.63 and 2 at 3.70 Å). Pb has 9 Zr at 2.95 to 3.18 Å and 2 Pb at 3.49 Å.", "Formation energy: −0.376 eV per atom, from ω-Zr (space group P6/mmm, lower in r²SCAN than its usual form) and fcc Pb (space group Fm-3m).", "Magnetism: no moments. No lower state came from starting with parallel or opposed spins.", "Band gap (r²SCAN): none, so it is a metal. The density of states at the Fermi level, averaged over about 0.1 eV, is 0.55 per eV per atom.", "In r²SCAN it is a metal with spin–orbit coupling and without it. The coupling raises the density of states at the Fermi level by 0.02 per eV per atom, to 0.57.", "In r²SCAN the coupling lowers the formation energy by 0.014 eV per atom, to −0.390."]}, "run_times": {"this_calculation": ["r²SCAN single point, 9 runs (16 atoms): from 13 s (96 k-points, light settings) to 67 s (96 k-points, spin-polarised, light settings) on 4 vCPUs (Intel Xeon), summing to 4.9 min.", "r²SCAN single point, 3 runs (16 atoms, 96 k-points, spin-polarised, light settings): 17 to 58 s each on 16 vCPUs, summing to 1.7 min.", "r²SCAN relaxation (16 atoms, 175 k-points, 5 steps): 11 s on 16 vCPUs (AMD EPYC).", "r²SCAN single point with band energies (16 atoms, 175 k-points, bands at 78 k-points): 39 s on 16 vCPUs (Intel Xeon).", "r²SCAN single point with density of states (16 atoms, 80 k-points, 640-point k-mesh for the density of states): 7 s on 16 vCPUs (AMD EPYC).", "r²SCAN+SOC single point with density of states (16 atoms, 80 k-points, 640-point k-mesh for the density of states): 31 s on 16 vCPUs (AMD EPYC).", "Together these used 70 vCPU-minutes."]}}